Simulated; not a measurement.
{"series": "Ions by the loss of O from SOFₙ, in the gas", "what_changes": "the number of F ligands, n", "about": "These values are gathered from the members' own records, and the series may have further members that aren't given here. A pair of members is compared in the methods that have both. The methods disagree on it if two put it in opposite orders, each by more than any stated margin, and it's otherwise too close to tell if one is within that margin. Signs are counted likewise. A percentage is null where the mean size is within the margin. Agreement between methods doesn't show that they're right.", "quantities": [{"quantity": "the threshold at 0 K of dissociative attachment, with the electron on what is lost, in eV", "methods_and_checks": ["A threshold is the least energy that an electron has to bring for the parts at rest, with no barrier or resonance calculated, and a negative one means that the step gives out energy. Single points in PySCF, in a triple-zeta basis with diffuse functions (quadruple zeta for CCSD(T)), on ωB97X-D3(BJ) structures, with a shared spin–orbit shift and, unless the value is vertical, zero-point energy. A member may never have been made. Each ion has the lowest form that any start reached. Other isomers weren't searched for, and may lie lower. Thresholds of attachment aren't checked against measurements."], "members": [{"member": "e⁻ + SO → S + O⁻", "ωB97M-V": 3.93, "PBE0-D3(BJ)": 4.04, "r²SCAN-D4": 4.16, "B2GP-PLYP-D3(BJ)": 3.91, "CCSD(T)": 3.85}, {"member": "e⁻ + SOF → SF + O⁻", "ωB97M-V": 3.9, "PBE0-D3(BJ)": 4.02, "r²SCAN-D4": 4.12, "B2GP-PLYP-D3(BJ)": 3.91, "CCSD(T)": 3.9}, {"member": "e⁻ + SOF2 → SF2 + O⁻", "ωB97M-V": 4.02, "PBE0-D3(BJ)": 4.16, "r²SCAN-D4": 4.28, "B2GP-PLYP-D3(BJ)": 4.08, "CCSD(T)": 4.1}, {"member": "e⁻ + SOF3 → SF3 + O⁻", "ωB97M-V": 2.5, "PBE0-D3(BJ)": 2.65, "r²SCAN-D4": 2.73, "B2GP-PLYP-D3(BJ)": 2.53, "CCSD(T)": 2.6}, {"member": "e⁻ + SOF4 → SF4 + O⁻", "ωB97M-V": 2.12, "PBE0-D3(BJ)": 2.29, "r²SCAN-D4": 2.31, "B2GP-PLYP-D3(BJ)": 2.19, "CCSD(T)": 2.3}], "agreement": {"margin": 0.05, "all methods": {"on_each_member's_sign": {"agree": 5, "disagree": 0}, "on_each_pair's_order": {"agree": 9, "disagree": 0, "too_close_to_tell": 1}}, "PBE0-D3(BJ) against ωB97M-V": {"on_each_member's_sign": {"agree": 5, "disagree": 0}, "on_each_pair's_order": {"agree": 9, "disagree": 0, "too_close_to_tell": 1}, "mean_difference": 0.138, "mean_absolute_difference_as_percent_of_the_mean_size": 4.2, "mean_absolute_difference_in_changes_between_members_as_percent_of_their_mean_size": 2.9}, "r²SCAN-D4 against ωB97M-V": {"on_each_member's_sign": {"agree": 5, "disagree": 0}, "on_each_pair's_order": {"agree": 9, "disagree": 0, "too_close_to_tell": 1}, "mean_difference": 0.226, "mean_absolute_difference_as_percent_of_the_mean_size": 6.9, "mean_absolute_difference_in_changes_between_members_as_percent_of_their_mean_size": 2.9}, "B2GP-PLYP-D3(BJ) against ωB97M-V": {"on_each_member's_sign": {"agree": 5, "disagree": 0}, "on_each_pair's_order": {"agree": 9, "disagree": 0, "too_close_to_tell": 1}, "mean_difference": 0.03, "mean_absolute_difference_as_percent_of_the_mean_size": 1.2, "mean_absolute_difference_in_changes_between_members_as_percent_of_their_mean_size": 4.4}, "CCSD(T) against ωB97M-V": {"on_each_member's_sign": {"agree": 5, "disagree": 0}, "on_each_pair's_order": {"agree": 9, "disagree": 0, "too_close_to_tell": 1}, "mean_difference": 0.056, "mean_absolute_difference_as_percent_of_the_mean_size": 2.7, "mean_absolute_difference_in_changes_between_members_as_percent_of_their_mean_size": 11.9}}}, {"quantity": "the threshold at 0 K of dissociative ionisation, in eV", "methods_and_checks": ["A threshold is the least energy that an electron has to bring for the parts at rest, with no barrier or resonance calculated, and a negative one means that the step gives out energy. Single points in PySCF, in a triple-zeta basis with diffuse functions (quadruple zeta for CCSD(T)), on ωB97X-D3(BJ) structures, with a shared spin–orbit shift and, unless the value is vertical, zero-point energy. A member may never have been made. Each ion has the lowest form that any start reached. Other isomers weren't searched for, and may lie lower. The check that follows covers only the members that are marked as within it. On 16 measured thresholds of dissociative ionisation (of halomethanes, three hydrides and three carbonyls), ωB97M-V is off by a mean of 0.25 eV (2.1%), which passes the limit of 3% that was set beforehand, as do its trends."], "members": [{"member": "e⁻ + SO → S⁺ + O + 2 e⁻", "ωB97M-V": 15.79, "PBE0-D3(BJ)": 15.8, "r²SCAN-D4": 16.02, "B2GP-PLYP-D3(BJ)": 15.54, "CCSD(T)": 15.49}, {"member": "e⁻ + SOF → SF⁺ + O + 2 e⁻", "ωB97M-V": 15.52, "PBE0-D3(BJ)": 15.48, "r²SCAN-D4": 15.63, "B2GP-PLYP-D3(BJ)": 15.35, "CCSD(T)": 15.41}, {"member": "e⁻ + SOF2 → SF2⁺ + O + 2 e⁻", "ωB97M-V": 15.48, "PBE0-D3(BJ)": 15.4, "r²SCAN-D4": 15.54, "B2GP-PLYP-D3(BJ)": 15.4, "CCSD(T)": 15.52}, {"member": "e⁻ + SOF3 → SF3⁺ + O + 2 e⁻", "ωB97M-V": 12.23, "PBE0-D3(BJ)": 12.46, "r²SCAN-D4": 12.73, "B2GP-PLYP-D3(BJ)": 12.26, "CCSD(T)": 12.21}, {"member": "e⁻ + SOF4 → SF4⁺ + O + 2 e⁻", "ωB97M-V": 15.32, "PBE0-D3(BJ)": 15.2, "r²SCAN-D4": 15.24, "B2GP-PLYP-D3(BJ)": 15.28, "CCSD(T)": 15.47}], "agreement": {"margin": 0.05, "all methods": {"on_each_member's_sign": {"agree": 5, "disagree": 0}, "on_each_pair's_order": {"agree": 5, "disagree": 2, "too_close_to_tell": 3}}, "PBE0-D3(BJ) against ωB97M-V": {"on_each_member's_sign": {"agree": 5, "disagree": 0}, "on_each_pair's_order": {"agree": 9, "disagree": 0, "too_close_to_tell": 1}, "mean_difference": 0.0, "mean_absolute_difference_as_percent_of_the_mean_size": 0.6, "mean_absolute_difference_in_changes_between_members_as_percent_of_their_mean_size": 10.8}, "r²SCAN-D4 against ωB97M-V": {"on_each_member's_sign": {"agree": 5, "disagree": 0}, "on_each_pair's_order": {"agree": 9, "disagree": 0, "too_close_to_tell": 1}, "mean_difference": 0.164, "mean_absolute_difference_as_percent_of_the_mean_size": 1.3, "mean_absolute_difference_in_changes_between_members_as_percent_of_their_mean_size": 18.2}, "B2GP-PLYP-D3(BJ) against ωB97M-V": {"on_each_member's_sign": {"agree": 5, "disagree": 0}, "on_each_pair's_order": {"agree": 9, "disagree": 0, "too_close_to_tell": 1}, "mean_difference": -0.102, "mean_absolute_difference_as_percent_of_the_mean_size": 0.8, "mean_absolute_difference_in_changes_between_members_as_percent_of_their_mean_size": 9.4}, "CCSD(T) against ωB97M-V": {"on_each_member's_sign": {"agree": 5, "disagree": 0}, "on_each_pair's_order": {"agree": 5, "disagree": 1, "too_close_to_tell": 4}, "mean_difference": -0.048, "mean_absolute_difference_as_percent_of_the_mean_size": 0.8, "mean_absolute_difference_in_changes_between_members_as_percent_of_their_mean_size": 14.3}}}, {"quantity": "the threshold at 0 K of dissociative attachment, with the electron on what remains, in eV", "methods_and_checks": ["A threshold is the least energy that an electron has to bring for the parts at rest, with no barrier or resonance calculated, and a negative one means that the step gives out energy. Single points in PySCF, in a triple-zeta basis with diffuse functions (quadruple zeta for CCSD(T)), on ωB97X-D3(BJ) structures, with a shared spin–orbit shift and, unless the value is vertical, zero-point energy. A member may never have been made. Each ion has the lowest form that any start reached. Other isomers weren't searched for, and may lie lower. Thresholds of attachment aren't checked against measurements."], "members": [{"member": "e⁻ + SO → S⁻ + O", "ωB97M-V": 3.27, "PBE0-D3(BJ)": 3.34, "r²SCAN-D4": 3.52, "B2GP-PLYP-D3(BJ)": 3.28, "CCSD(T)": 3.21}, {"member": "e⁻ + SOF → SF⁻ + O", "ωB97M-V": 3.13, "PBE0-D3(BJ)": 3.26, "r²SCAN-D4": 3.48, "B2GP-PLYP-D3(BJ)": 3.12, "CCSD(T)": 3.06}, {"member": "e⁻ + SOF2 → SF2⁻ + O", "ωB97M-V": 4.06, "PBE0-D3(BJ)": 3.94, "r²SCAN-D4": 4.06, "B2GP-PLYP-D3(BJ)": 3.87, "CCSD(T)": 4.03}, {"member": "e⁻ + SOF3 → SF3⁻ + O", "ωB97M-V": 1.02, "PBE0-D3(BJ)": 1.25, "r²SCAN-D4": 1.53, "B2GP-PLYP-D3(BJ)": 0.97, "CCSD(T)": 0.99}, {"member": "e⁻ + SOF4 → SF4⁻ + O", "ωB97M-V": 2.1, "PBE0-D3(BJ)": 1.99, "r²SCAN-D4": 1.97, "B2GP-PLYP-D3(BJ)": 1.9, "CCSD(T)": 2.22}], "agreement": {"margin": 0.05, "all methods": {"on_each_member's_sign": {"agree": 5, "disagree": 0}, "on_each_pair's_order": {"agree": 9, "disagree": 0, "too_close_to_tell": 1}}, "PBE0-D3(BJ) against ωB97M-V": {"on_each_member's_sign": {"agree": 5, "disagree": 0}, "on_each_pair's_order": {"agree": 10, "disagree": 0}, "mean_difference": 0.04, "mean_absolute_difference_as_percent_of_the_mean_size": 4.9, "mean_absolute_difference_in_changes_between_members_as_percent_of_their_mean_size": 13.0}, "r²SCAN-D4 against ωB97M-V": {"on_each_member's_sign": {"agree": 5, "disagree": 0}, "on_each_pair's_order": {"agree": 9, "disagree": 0, "too_close_to_tell": 1}, "mean_difference": 0.196, "mean_absolute_difference_as_percent_of_the_mean_size": 9.1, "mean_absolute_difference_in_changes_between_members_as_percent_of_their_mean_size": 22.5}, "B2GP-PLYP-D3(BJ) against ωB97M-V": {"on_each_member's_sign": {"agree": 5, "disagree": 0}, "on_each_pair's_order": {"agree": 10, "disagree": 0}, "mean_difference": -0.088, "mean_absolute_difference_as_percent_of_the_mean_size": 3.4, "mean_absolute_difference_in_changes_between_members_as_percent_of_their_mean_size": 8.3}, "CCSD(T) against ωB97M-V": {"on_each_member's_sign": {"agree": 5, "disagree": 0}, "on_each_pair's_order": {"agree": 10, "disagree": 0}, "mean_difference": -0.014, "mean_absolute_difference_as_percent_of_the_mean_size": 2.3, "mean_absolute_difference_in_changes_between_members_as_percent_of_their_mean_size": 5.7}}}]}